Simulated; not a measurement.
{"fragment": "cyclo[CH(SiI)CHCHCHCH]", "formula": "SiC5H5I", "face": "tetragonal MoSi₂(112)", "about": "Part of a network of reactions for the thermal atomic layer deposition of MoSi2 on itself. The slab was cut from the crystal at rev-vdW-DF2's lattice (a = 3.215, c = 7.867 Å), and is 8.3 Å thick, with its lowest 57% of atoms held and Si outermost. In rev-vdW-DF2 it had the lowest surface energy of 19 endings of 9 low-index faces that aren't polar, each in its smallest cell, at chemical potentials midway between those of the film's equilibria with its two neighbouring solids. In rev-vdW-DF2's tests of this slab with Cl, CO and an adatom, a finer k-mesh than the energies' moved an energy of adsorption by up to 0.02 eV (1.8%), a wider cell (where the site was the same) by 0.03 eV (2.3%), and more held layers by 0.09 eV (7.4%), where the percentages are of those energies' mean size. Its outer atoms shift off their symmetric places, in patterns that lie within 0.02 eV a cell of one another. The film is taken to be this form of the crystal, though it may grow in another, or be amorphous.", "method": "Plane-wave PAW DFT. rev-vdW-DF2 made the structures and vibrations, from starts that learned potentials proposed, and r²SCAN+rVV10, optB88-vdW and RPBE are single points on those structures. optB88-vdW is close kin to rev-vdW-DF2, so their agreement shows little, and RPBE has no dispersion, so it binds large fragments too weakly. A star marks what is adsorbed. Each fragment is alone in its cell on a clean face, where a film that grows is crowded and rough. Energies are electronic, with no zero-point energy unless they say so. The slab is Mo24Si60, with its lowest 48 atoms held, in a cell of 1.24 nm² by 25 Å, with a dipole correction. Its k-mesh is 2×2 shifted for structures and 3×3 for energies, which are extrapolated from a Gaussian smearing of 0.2 eV. Each energy had a search for lower electronic states. rev-vdW-DF2's also tested for a magnet, and the other methods have spin only where it found one. Free molecules and solids were relaxed in rev-vdW-DF2 too, in cells and meshes of their own, and each method has one cutoff for them and the slab. Atoms count as bonded within 1.22 times the sum of their covalent radii plus 0.1 Å, and hollows of different stacking aren't told apart. Wavenumbers are with the slab held still, so by the reduced mass the stretch of a bond to one of its atoms is too low, by up to about half where that atom is much the lighter.", "search": "The learned potential PET-MAD relaxed 112 starts, which were made by docking it at random sites. It then tried 96 changes to the lowest. Another learned potential relaxed 144 more starts. DFT relaxed 5 of the proposed structures.", "known_errors": ["Against 9 binding energies of H, O and small molecules on Ru, Rh and Ir, derived from measurements, the mean absolute error was 0.33 eV (29% of the mean size) in rev-vdW-DF2, 0.49 (43%) in r²SCAN+rVV10, 0.33 (29%) in optB88-vdW and 0.29 (25%) in RPBE. In rev-vdW-DF2, all of them were too strong. RPBE's error is mostly that of NH₃ and two alkanes, which it binds too weakly or not at all. In rev-vdW-DF2, 7 differences between them of over 0.2 eV (0.61 on average) were 25% off, and 100% had the right sign. So rev-vdW-DF2 missed our pass mark (0.2 eV and 25%, with differences under 50% off and 85% right in sign). Trends between faces are barely tested. No measured case had a halogen, a precursor or a large ligand, or was on Mo or a compound.", "A random 75 early fragments were searched again, about three times as hard and from another seed. In rev-vdW-DF2 that found a state over 0.1 eV lower (3% of a mean formation energy) in 6 of them, by at most 0.8 eV. The larger ones among them had had about 50 to 65 starts on PET-MAD, where later ones have 112."], "first_starts_that_became_something_else_on_PET-MAD": {"[I][Si]1[CH]2[CH][CH][CH][CH]21*": 22, "cyclo[CH(Si)CHCHCHCH]* + I*": 12, "(Cp)* + I* + Si*": 2, "(Cp)* + SiI*": 1, "others": 1}, "formation_energy_eV": {"reaction": "HI(g) + SiH4(g) + 5 CH4(g) → cyclo[CH(SiI)CHCHCHCH]* + 10 H2(g)", "rev-vdW-DF2": 3.28, "r²SCAN+rVV10": 3.91, "optB88-vdW": 3.32, "RPBE": 5.42, "range": "2.14 eV, 54% of their mean size (0.63 eV without RPBE)", "signs": "agree"}, "in_rev-vdW-DF2": {"bonded": "I to 1 Si; Si to 1 Mo and 2 Si; C to 1 Si (×2)", "bonds_to_the_slab_Å": {"I1–Si(s)": [2.94], "Si2–Si(s)": [2.3, 2.87], "Si2–Mo(s)": [2.46], "C5–Si(s)": [2.0], "C11–Si(s)": [1.99]}, "own_bonds_Å": {"I1–Si2": 2.61, "Si2–C3": 1.92, "C3–C5": 1.57, "C5–C7": 1.5, "C7–C9": 1.35, "C3–C11": 1.56, "C9–C11": 1.49}, "bader_charge_e": -1.17, "bader_charges_e": {"I1": -0.42, "Si2": 0.91, "C3": -0.62, "C5": -0.53, "C7": -0.06, "C9": -0.05, "C11": -0.55}, "work_function_eV": {"clean": 4.58, "with_it": 4.19}, "d_band_centre_of_the_bonded_atoms_when_clean_eV": -0.28, "largest_move_of_a_slab_atom_Å": 0.59, "poses_and_their_eV_above_it_on_the_structures_mesh": [["I to 1 Si; Si to 1 Mo and 2 Si; C to 1 Si (×2)", 0.0], ["Si to 1 Mo and 3 Si; C to 1 Si (×4)", 0.01], ["Si to 1 Mo and 2 Si; C to 1 Si (×4)", 0.03], ["I to 1 Si; Si to 1 Mo and 1 Si; C to 1 Si (×2)", 0.17], ["Si to 1 Mo and 1 Si; C to 1 Si (×2)", 0.3]], "structure_Å": "I1 0.00 0.00 2.79; Si2 -1.88 -0.54 1.07; C3 -3.32 -1.12 2.21; H4 -3.01 -0.87 3.24; C5 -4.82 -0.66 2.07; H6 -5.04 0.19 2.73; C7 -5.55 -1.92 2.42; H8 -6.63 -1.94 2.57; C9 -4.76 -3.01 2.37; H10 -5.11 -4.04 2.50; C11 -3.35 -2.67 2.05; H12 -2.60 -3.17 2.68; Si(s) 0.81 -0.12 -0.03; Mo(s) -1.27 -1.49 -1.11; Si(s) -2.17 1.19 -0.41; Si(s) -2.86 -3.09 0.17; Si(s) -5.40 -0.14 0.23"}, "run_times": ["a search for a fragment's poses with the learned potential PET-MAD (96 atoms): 752 s on 16 vCPUs (Intel Xeon).", "relaxations with a learned potential, and not DFT (96 atoms): 34 s on one shared H100.", "rev-vdW-DF2 relaxation of a slab, 6 runs (84 to 96 atoms): 23 to 312 s each on 16 vCPUs (AMD EPYC, Intel Xeon).", "rev-vdW-DF2 single point on a slab, with a search for lower electronic states, 4 runs (84 to 96 atoms): 16 to 742 s each on 16 vCPUs (AMD EPYC, Intel Xeon).", "r²SCAN+rVV10 single point on a slab, with a search for lower electronic states, 2 runs (84 to 96 atoms): 92 to 119 s each on 16 vCPUs (AMD EPYC).", "optB88-vdW single point on a slab, with a search for lower electronic states, 2 runs (84 to 96 atoms): 29 to 38 s each on 16 vCPUs (AMD EPYC).", "RPBE single point on a slab, with a search for lower electronic states, 2 runs (84 to 96 atoms): 41 to 80 s each on 16 vCPUs (AMD EPYC, Intel Xeon).", "rev-vdW-DF2 force constants of an adsorbate by finite differences in the DFT code, 2 runs (96 atoms): 389 to 527 s each on 16 vCPUs (AMD EPYC)."]}